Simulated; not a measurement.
{"formula": "LaFe4Sb12", "space_group": "Im-3", "property": "sound speeds, the Debye temperature, and rough estimates of the thermal conductivity", "method": {"name": "Christoffel's equation for sound, starting from the crystal as relaxed in LAK", "program": "VASP 6.6.1", "in_general": "The elastic constants, from strained cells in the ground state's own method, give the speeds and the Debye temperature. Cahill's model gives the conductivity of a glass, and Slack's formula a rough one for the crystal, with no scattering calculated and the anharmonicity guessed from Poisson's ratio. In our test on 51 measured crystals, with r²SCAN's elastic constants, Slack's was typically off by a factor of 2.6, either way. The ground state's own program gives the stresses. Our own scripts fit the elastic constants to them, and apply the published formulas."}, "values": {"longitudinal_sound_speed_of_a_polycrystal_in_km/s": null, "shear_sound_speed_of_a_polycrystal_in_km/s": null, "Debye_mean_of_the_sound_speeds_in_km/s": null, "highest_sound_speed_in_any_direction_in_km/s": null, "lowest_sound_speed_in_any_direction_in_km/s": null, "acoustic_impedance_of_a_polycrystal_in_MRayl": null, "Debye_temperature_from_the_elastic_constants_in_K": null, "least_lattice_thermal_conductivity_at_300_K_by_Cahill's_model_in_W/(m_K)": null, "lattice_thermal_conductivity_at_300_K_by_Slack's_formula_in_W/(m_K)": null}, "structure": {"cell": {"a": 9.514}, "sites": [["La", "2a", 0, 0, 0], ["Fe", "8c", 0.25, 0.25, 0.25], ["Sb", "24g", 0, 0.1581, 0.3362]], "relaxed_in": "LAK", "starting_structure": "a calculated one from the Materials Project"}, "notes_on_the_results": {"notes": ["Sound, from the elastic constants by VASP's LAK: not settled, since a strained cell's calculation failed."]}, "run_times": {"this_calculation": ["The learned potential PET-OMat, finite-difference Hessian to precondition DFT's relaxation (34 atoms): 13 s on 4 vCPUs (AMD EPYC).", "VASP, LAK relaxation in a fixed cell for the elastic constants, unfinished (34 atoms, 5×5×5 k-mesh, spin-polarised): 5.0 h on 32 vCPUs (AMD EPYC).", "Together these used 160 vCPU-hours."]}}